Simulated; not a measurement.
{"formula": "HgZnS2", "space_group": "P-4m2", "property": "phonon spectrum", "method": {"name": "harmonic phonons by finite displacements in r²SCAN", "program": "The DFT code for the forces and phonopy 4.13 for the interpolation, with our own scripts for the force constants and sums", "known_error": "In our tests of r²SCAN on insulators without moments, the highest optical frequency at Γ, without any longitudinal shift, was typically 1.3% from the measured one (91 crystals) and the entropy at 298 K 1.2% (62), with nine in ten within about 6 and 4%, but one soft polar mode was 30% too low."}, "notes": ["The force constants are from frozen waves at 7 distinct wavevectors, on a superlattice that is at least 11 Å across.", "The LO–TO splitting is from Born charges and ε∞ found by perturbation theory with r²SCAN.", "The optical frequencies at Γ are without the shift of the longitudinal modes.", "The sums over the modes are given whether or not the crystal survives to each temperature, and leave out anharmonicity and thermal expansion.", "An instability between the calculated wavevectors could be missed, as could a weak one to a uniform strain.", "The Debye temperature is that of a Debye spectrum with the same mean frequency, and can lie far from the usual one, which rests on the sound waves.", "The dispersion's lines are in the reciprocal axes of the conventional cell, and run from Γ up to the wave that doubles the primitive cell. A point with * is interpolated, which is least sure for the lowest branches, and can make a real mode imaginary. At ζ = 0 the longitudinal modes have their shift for that direction.", "The values leave out spin–orbit coupling."], "caution": "The crystal's structure or ground state is in some doubt; see the notes after the results.", "values": {"has_imaginary_modes": false, "highest_frequency_cm-1": 316, "optical_frequencies_at_gamma_cm-1": [40, 40, 148, 210, 210, 238, 287, 287, 301], "highest_longitudinal_frequency_at_gamma_cm-1": 307, "frequencies_at_zone_boundary_cm-1": {"R": [22, 34, 45, 62, 132, 164, 220, 252, 252, 273, 307, 314], "Z": [25, 25, 67, 67, 82, 133, 227, 227, 277, 277, 295, 304], "X": [25, 55, 60, 66, 129, 154, 225, 274, 276, 277, 301, 307], "M": [29, 42, 42, 89, 166, 166, 274, 279, 279, 283, 295, 301], "A": [39, 55, 55, 94, 159, 159, 270, 283, 283, 291, 297, 305]}, "dispersion_cm-1": {"(ζ, 0, 0)": {"ζ = 0": [0, 0, 0, 40, 48, 148, 210, 238, 259, 287, 301, 307], "ζ = 1/8*": [17, 26, 34, 46, 64, 147, 213, 240, 266, 286, 298, 310], "ζ = 1/4*": [24, 42, 51, 57, 98, 147, 219, 248, 280, 283, 295, 312], "ζ = 3/8*": [26, 50, 60, 64, 121, 151, 224, 262, 277, 285, 297, 310], "ζ = 1/2": [25, 55, 60, 66, 129, 154, 225, 274, 276, 277, 301, 307]}, "(ζ, ζ, 0)": {"ζ = 0": [0, 0, 0, 40, 48, 148, 210, 238, 259, 287, 301, 307], "ζ = 1/8*": [25, 31, 37, 68, 68, 146, 222, 243, 266, 289, 296, 310], "ζ = 1/4*": [33, 42, 48, 93, 116, 148, 245, 259, 279, 290, 291, 312], "ζ = 3/8*": [31, 42, 47, 91, 152, 160, 264, 274, 281, 288, 291, 306], "ζ = 1/2": [29, 42, 42, 89, 166, 166, 274, 279, 279, 283, 295, 301]}, "(0, 0, ζ)": {"ζ = 0": [0, 0, 0, 40, 40, 152, 210, 210, 287, 287, 299, 301], "ζ = 1/8*": [13, 13, 28, 44, 44, 150, 212, 212, 286, 286, 297, 302], "ζ = 1/4*": [21, 21, 54, 54, 54, 145, 218, 218, 283, 283, 296, 304], "ζ = 3/8*": [24, 24, 64, 64, 73, 137, 224, 224, 279, 279, 295, 304], "ζ = 1/2": [25, 25, 67, 67, 82, 133, 227, 227, 277, 277, 295, 304]}}, "density_of_states": {"bin_width_cm-1": 20, "percent_of_modes": [0, 12, 13, 4, 5, 1, 5, 8, 2, 0, 0, 6, 6, 14, 13, 11]}, "mean_frequency_cm-1": 178, "mean_frequency_by_element_cm-1": {"Hg": 59, "Zn": 142, "S": 255}, "debye_temperature_of_the_mean_frequency_K": 341, "widest_gap_cm-1": 44, "branch_groups": [{"branches": 6, "range_cm-1": [0, 166], "kinetic_energy_percent": {"Hg": 48, "Zn": 41, "S": 11}}, {"branches": 6, "range_cm-1": [210, 316], "kinetic_energy_percent": {"S": 89}}], "zero_point_energy_meV_per_atom": 33.1, "vibrational_free_energy_meV_per_atom": {"50 K": 32, "100 K": 26, "200 K": 3, "298 K": -30, "600 K": -173, "1000 K": -423}, "vibrational_entropy_J_per_K_mol_atoms": {"50 K": 7.2, "100 K": 15.1, "200 K": 27.8, "298 K": 36.6, "600 K": 53.3, "1000 K": 65.9}, "isochoric_heat_capacity_J_per_K_mol_atoms": {"50 K": 8.6, "100 K": 14.8, "200 K": 21.1, "298 K": 23.0, "600 K": 24.4, "1000 K": 24.8}, "isochoric_specific_heat_at_298_K_J_per_g_K": 0.279, "mean_on_site_force_constant_N_per_m": {"Hg": 73, "Zn": 98, "S": 132}, "rms_displacement_along_one_axis_at_298_K_Å": {"Hg": 0.156, "Zn": 0.118, "S": 0.109}, "rms_displacement_along_one_axis_at_0_K_Å": {"Hg": 0.045, "Zn": 0.049, "S": 0.051}, "rms_displacement_by_axis_at_298_K_Å": {"Hg": {"c": 0.14, "perpendicular to c": 0.164}, "Zn": {"c": 0.117, "perpendicular to c": 0.118}, "S": {"c": 0.106, "perpendicular to c": 0.11}}}, "structure": {"cell": {"a": 3.963, "c": 5.744}, "sites": [["Hg", "1a", 0, 0, 0], ["Zn", "1c", 0.5, 0.5, 0.5], ["S", "2g", 0, 0.5, 0.28]], "relaxed_in": "r²SCAN", "starting_structure": "a calculated one from the Open Quantum Materials Database"}, "ground_state": {"method": "r²SCAN", "program": "dft", "energy_above_hull_meV_per_atom": 34, "magnetic_order": "none"}, "notes_on_the_results": {"notes": ["The zone's boundary is listed only where a wave doubles the cell. The softest mode there has 94% of its kinetic energy on Hg, and moves the atoms mostly perpendicular to c. Hg moves furthest.", "The remaining notes are on the crystal's structure and ground state.", "Learned potentials relaxed some other structures of this formula and put them higher, and DFT didn't calculate them, so one may still be lower.", "Without spin–orbit coupling, a narrow gap in r²SCAN of a compound of Sb, Te, Hg or Tl can be too wide as well as too narrow."]}, "run_times": {"this_property": ["r²SCAN single point, 7 runs (4 atoms, 576 k-points): 13 to 24 s each on 4 vCPUs (AMD EPYC), summing to 2.4 min.", "r²SCAN single point, 21 runs: from 9 s (8 atoms, 288 k-points) to 28 s (16 atoms, 144 k-points) on 16 vCPUs (AMD EPYC), summing to 5.8 min.", "r²SCAN DFPT permittivity and Born charges with their ground state (4 atoms, 256 k-points, 864-point k-mesh for the density and further k-points of its own for the field's response): 61 s on 4 vCPUs (AMD EPYC).", "phonopy, phonon spectrum and thermal properties from given force constants (4 atoms): 1 s on 4 vCPUs (AMD EPYC).", "phonopy, phonon density of states from given force constants (4 atoms): 1 s on 4 vCPUs (AMD EPYC).", "phonopy, phonon dispersion from given force constants (4 atoms): 2 s on 4 vCPUs (AMD EPYC).", "Together these used 1.8 vCPU-hours."]}}